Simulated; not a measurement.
{"material": "amorphous Zn₄₀Ga₂₄Si₂₁Sn₁₅ oxide", "family": "amorphous oxide semiconductors", "design": {"base": "Zn", "second": "Ga", "second_percent": 24, "third": "Sn", "third_percent": 15, "fourth": "Si", "fourth_percent": 21}, "nominal_atomic_percent": {"Ga": 9.68, "O": 59.68, "Si": 8.47, "Sn": 6.05, "Zn": 16.13}, "method": "One cell of this glass, which learned potentials quenched from the melt and DFT then relaxed. One cell's values scatter about the glass's. Springs kept the hot anions from pairing. So fast a quench leaves more disorder than a real glass has, and the composition may really crystallise or unmix. VASP then calculated the cells in r²SCAN+rVV10 at one k-point, without spin. A cell counts as relaxed if no force is over 0.15 eV/Å. A learned potential proposes how the ions follow a strain or a field, and directions in which it slides are pinned. That can leave one cell's modulus a fifth too high. The moduli are Voigt's averages, an upper bound. Neighbours are counted within 1.32 times the cation's usual distance to its three nearest anions, and their means are over the cations. The mean bond length averages each kind of bond's median. The formation energy is from the elements' crystals and molecules, whose runs had their own cutoff and k-meshes, with no correction. The electrons' responses are plain r²SCAN's. ε∞ is from our DFT code, by perturbation theory on a 3×3×3 mesh, with the cells as VASP had relaxed them. The ions' part of κ is VASP's, with Born charges from a finite field at one k-point. The spectrum is VASP's, of independent electrons on a 3×3×3 mesh, with the empty bands raised by HSE06's shift. Tauc's line is fitted where α is 30,000 to 200,000 per cm, and no gap is given where it ends well below the cells' lowest transitions. The index is at 633 nm, from our DFT code's ε∞, with that spectrum's dispersion.", "check_against_measurements": {"summary": "Against measurements on dense films and bulk glasses of oxides and oxynitrides, this method's mean error, and its root-mean-square error in a change, were: density 1% low and 5% (45 cases); Young's modulus 18% low and 21% (29 cases); index 1% high and 3% (34 cases); dielectric constant κ 3% low and 37% (76 cases); Tauc gap 13% low and 23% (31 cases, and 1 with no value). Over amorphous materials of all sorts, they were 1% high and 2% for 50 bond lengths, and 1% high and 13% for 53 coordination numbers. No formation energy or thermal conductivity was compared. Those cases had ε∞ from VASP's finite field at one k-point, so the index and κ with our DFT code's ε∞ haven't been compared with measurements.", "properties": {"density": {"bar": "met", "least_change_taken_as_resolved": "12%"}, "Young's modulus": {"bar": "missed, with an error in a change of 21% (23% among films), against a bar of 11% and 64% for predicting no change", "least_change_taken_as_resolved": "26%"}, "refractive index": {"bar": "missed, with an error in a change of 4.1% among films, against a bar of 3.5% and 19% for predicting no change", "least_change_taken_as_resolved": "7%"}, "dielectric constant κ": {"bar": "missed, with an error in a change of 37% (45% among films), against a bar of 15% and 90% for predicting no change", "least_change_taken_as_resolved": "57%"}, "mean bond length": {"bar": "missed, with an error in a change of 2.7% among films, against a bar of 2% and 22% for predicting no change", "least_change_taken_as_resolved": "4%"}, "mean coordination number": {"bar": "missed, with an error in a change of 13% (15% among films), against a bar of 10% and 69% for predicting no change", "least_change_taken_as_resolved": "17%"}}}, "atoms_in_the_cell": {"Ga": 10, "O": 62, "Si": 9, "Sn": 6, "Zn": 17}, "density_g_per_cm3": 4.77, "youngs_modulus_gpa": 87.342, "mean_coordination": 4.476, "mean_bond_length_angstrom": 1.918, "formation_energy_ev_per_atom": -2.034, "static_dielectric_constant": 10.645, "refractive_index": 1.869, "bulk_modulus_gpa": 81.552, "shear_modulus_gpa": 33.047, "electronic_dielectric_constant": 3.386, "hse06_gap_between_levels_at_gamma_ev": 3.046, "failures": [], "structure_from_the_learned_potential": {"cubic_cell_side_angstrom": 10.975, "positions_angstrom": {"Ga": [[10.52, 3.622, 3.329], [9.573, 2.959, 8.524], [2.039, 2.149, 1.671], [7.694, 7.008, 2.288], [1.444, 3.954, 7.69], [1.756, 5.216, 4.846], [6.234, 3.048, 8.541], [10.55, 6.047, 7.413], [6.581, 9.648, 2.648], [5.717, 5.955, 10.586]], "O": [[2.245, 0.384, 2.281], [6.792, 8.012, 3.64], [2.893, 2.107, 10.855], [10.543, 4.169, 7.518], [4.057, 8.542, 5.591], [2.061, 6.902, 1.524], [6.246, 1.911, 4.663], [4.008, 7.097, 7.751], [4.376, 4.751, 0.527], [0.773, 5.107, 0.078], [1.296, 0.262, 9.771], [7.73, 10.912, 6.019], [9.705, 8.248, 4.933], [6.735, 7.405, 9.629], [4.084, 7.009, 10.333], [10.557, 0.02, 3.983], [5.196, 0.412, 6.582], [4.273, 6.655, 3.063], [6.06, 5.45, 6.142], [3.871, 2.621, 2.171], [9.115, 8.957, 8.18], [9.033, 0.816, 0.867], [2.84, 4.674, 8.705], [9.61, 7.412, 2.269], [2.316, 8.625, 8.933], [2.146, 3.094, 6.21], [6.818, 8.419, 1.141], [0.598, 9.272, 1.926], [2.567, 9.596, 0.298], [8.92, 8.121, 10.673], [3.286, 1.217, 8.428], [8.087, 5.59, 3.531], [8.322, 10.14, 3.062], [10.863, 4.936, 4.527], [7.856, 3.234, 7.699], [0.883, 2.432, 3.16], [4.817, 9.315, 8.932], [7.017, 5.676, 1.046], [8.88, 6.364, 6.702], [4.995, 3.132, 7.053], [2.263, 4.628, 3.156], [7.286, 10.134, 10.059], [5.949, 0.126, 1.64], [5.727, 10.447, 4.207], [1.007, 2.591, 8.902], [9.491, 3.693, 10.194], [9.398, 1.152, 8.832], [1.238, 6.0, 6.656], [2.822, 0.515, 5.139], [8.835, 2.786, 3.418], [6.733, 2.615, 1.285], [5.752, 4.819, 9.018], [5.845, 4.124, 3.304], [1.827, 7.142, 4.227], [3.533, 5.421, 5.599], [0.078, 9.231, 10.099], [9.892, 4.413, 1.672], [6.616, 8.297, 6.428], [10.582, 6.892, 9.001], [0.414, 2.446, 0.578], [3.097, 8.988, 2.817], [5.966, 1.879, 9.888]], "Si": [[2.773, 7.313, 2.913], [10.677, 3.896, 0.281], [6.32, 0.459, 5.392], [2.091, 9.844, 1.816], [9.937, 8.284, 9.427], [1.622, 9.634, 9.973], [7.365, 8.597, 10.59], [3.884, 8.048, 9.079], [2.165, 1.642, 9.482]], "Sn": [[3.541, 1.694, 6.562], [7.172, 0.843, 0.201], [7.699, 4.083, 2.262], [4.351, 5.155, 7.429], [4.1, 4.675, 2.558], [10.108, 9.184, 3.234]], "Zn": [[7.756, 4.909, 6.861], [7.637, 7.593, 7.829], [0.168, 6.559, 1.418], [9.545, 6.357, 4.579], [10.413, 0.948, 10.519], [5.918, 3.763, 5.184], [7.939, 8.97, 5.215], [3.786, 9.998, 4.432], [9.192, 0.962, 2.887], [1.235, 0.862, 4.186], [5.512, 7.207, 5.003], [4.704, 2.793, 0.209], [5.115, 9.378, 7.078], [2.669, 7.338, 6.143], [5.537, 1.729, 2.779], [8.59, 10.785, 7.781], [2.646, 5.562, 10.616]]}}, "structure_relaxed_by_dft": {"cubic_cell_side_angstrom": 10.944, "positions_angstrom": {"Ga": [[10.476, 3.615, 3.329], [9.567, 2.927, 8.499], [2.031, 2.161, 1.683], [7.676, 6.982, 2.281], [1.435, 3.968, 7.65], [1.763, 5.183, 4.827], [6.22, 3.018, 8.499], [10.524, 6.046, 7.394], [6.548, 9.606, 2.637], [5.702, 5.927, 10.551]], "O": [[2.256, 0.393, 2.284], [6.766, 7.976, 3.638], [2.871, 2.141, 10.829], [10.495, 4.167, 7.479], [4.041, 8.521, 5.581], [2.042, 6.899, 1.499], [6.219, 1.925, 4.647], [4.01, 7.078, 7.735], [4.369, 4.733, 0.518], [0.77, 5.081, 0.067], [1.293, 0.276, 9.745], [7.72, 10.897, 6.009], [9.703, 8.227, 4.932], [6.715, 7.364, 9.593], [4.068, 6.993, 10.314], [10.53, 0.013, 3.979], [5.19, 0.427, 6.582], [4.261, 6.639, 3.036], [6.071, 5.457, 6.145], [3.867, 2.612, 2.186], [9.102, 8.917, 8.156], [8.995, 0.781, 0.885], [2.849, 4.65, 8.681], [9.587, 7.393, 2.256], [2.308, 8.609, 8.892], [2.135, 3.098, 6.164], [6.782, 8.391, 1.129], [0.597, 9.265, 1.906], [2.581, 9.581, 0.289], [8.892, 8.089, 10.65], [3.266, 1.246, 8.4], [8.07, 5.566, 3.532], [8.294, 10.097, 3.076], [10.835, 4.918, 4.538], [7.846, 3.191, 7.66], [0.874, 2.427, 3.171], [4.809, 9.306, 8.928], [7.01, 5.65, 1.03], [8.853, 6.359, 6.683], [4.982, 3.129, 7.013], [2.241, 4.621, 3.108], [7.277, 10.102, 10.004], [5.915, 0.113, 1.62], [5.711, 10.432, 4.198], [0.974, 2.604, 8.871], [9.436, 3.686, 10.165], [9.36, 1.122, 8.831], [1.259, 5.974, 6.652], [2.808, 0.502, 5.151], [8.791, 2.772, 3.416], [6.71, 2.602, 1.266], [5.747, 4.787, 8.992], [5.837, 4.137, 3.292], [1.816, 7.122, 4.212], [3.557, 5.386, 5.56], [0.08, 9.214, 10.086], [9.855, 4.412, 1.67], [6.601, 8.306, 6.416], [10.577, 6.863, 9.0], [0.393, 2.428, 0.591], [3.091, 8.964, 2.808], [5.934, 1.844, 9.843]], "Si": [[2.76, 7.293, 2.893], [10.632, 3.88, 0.278], [6.31, 0.475, 5.386], [2.096, 9.827, 1.805], [9.918, 8.256, 9.412], [1.623, 9.62, 9.94], [7.336, 8.566, 10.55], [3.876, 8.033, 9.061], [2.144, 1.666, 9.459]], "Sn": [[3.534, 1.705, 6.537], [7.146, 0.833, 0.189], [7.674, 4.068, 2.25], [4.358, 5.144, 7.406], [4.093, 4.664, 2.541], [10.091, 9.152, 3.227]], "Zn": [[7.769, 4.871, 6.834], [7.607, 7.556, 7.801], [0.154, 6.528, 1.392], [9.521, 6.339, 4.575], [10.374, 0.911, 10.513], [5.895, 3.78, 5.165], [7.929, 8.959, 5.199], [3.772, 9.972, 4.414], [9.158, 0.955, 2.901], [1.234, 0.86, 4.19], [5.506, 7.184, 5.006], [4.701, 2.774, 0.205], [5.102, 9.376, 7.065], [2.658, 7.326, 6.128], [5.515, 1.697, 2.776], [8.527, 10.734, 7.789], [2.635, 5.542, 10.573]]}}, "run_times": ["r²SCAN response to a field in our DFT code, 4 runs (99 to 104 atoms): 26 to 31 s each on one H100."]}